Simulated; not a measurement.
{"formula": "Tl2CeBiS4", "space_group": "P2/m", "property": "effective masses", "method": {"name": "r²SCAN+rVV10 without spin–orbit coupling or phonons, as the bare bands' conductivity masses, averaged over each edge's carriers at 300 K", "program": "The DFT code and BoltzTraP2 26.3.1", "known_error": "We have no test on magnets or on bands as narrow as its holes', whose masses depend strongly on the functional, and whose real carriers often hop as small polarons."}, "notes": ["A carrier's mass is the harmonic mean over directions.", "The distance to the next band is the least at one k-point, among the states within 0.1 eV of the edge.", "The moments are held in their order, which a real crystal may have lost at 300 K. Another order, even of nearly the same energy, can halve or double a heavy mass.", "Values are capped at 50 mₑ. A heavier mass is only rough, and the interpolation's noise can make it far too light.", "The remaining notes are on the crystal's structure and ground state.", "r²SCAN leaves the 4f electron of trivalent Ce at the Fermi level, which can make an insulator a metal. A partly filled 4f shell has several states in r²SCAN, and a calculation can end in one that is up to 0.1 eV per atom above the lowest.", "Beside the open 4f shell of trivalent Ce, Eu or Yb, the gap in r²SCAN+rVV10 usually opens at the 4f levels, and was 4 to 8 times too narrow in our tests on five oxides.", "With spin–orbit coupling a gap in r²SCAN+rVV10 is usually too narrow, so it needn't be nearer the real one than the gap without.", "r²SCAN+rVV10 can choose the wrong magnetic order, or give one to a crystal that really has none."], "caution": "Some of these results are doubtful; see the notes after them.", "structure": {"cell": {"a": 7.178, "b": 4.148, "c": 7.753, "beta": 107.99}, "sites": [["Tl", "1a", 0, 0, 0], ["Tl", "1e", 0.5, 0.5, 0], ["Ce", "1f", 0, 0.5, 0.5], ["Bi", "1g", 0.5, 0, 0.5], ["S", "2m", 0.2374, 0, 0.7084], ["S", "2n", 0.2642, 0.5, 0.2901]], "relaxed_in": "r²SCAN+rVV10", "starting_structure": "a calculated one from the Alexandria database"}, "values": {"electron_mass_mₑ": 0.35, "electron_masses_by_direction_mₑ": {"along b": 0.26, "along [101]": 0.26, "at 6° from [10−1]": 1.1}, "electron_density_of_states_mass_mₑ": 0.64, "effective_density_of_conduction_states_at_300_K_per_cm3": 1.3e+19, "distance_to_the_next_conduction_band_of_its_spin_eV": 0.23, "hole_mass_mₑ": "over 50", "hole_masses_by_direction_mₑ": {"along b": 48, "at 8° from the normal to the ab plane": "over 50", "at 8° from a": "over 50"}, "hole_density_of_states_mass_mₑ": 25, "effective_density_of_valence_states_at_300_K_per_cm3": 3.1e+21, "distance_to_the_next_valence_band_of_its_spin_eV": 1.06}, "ground_state": {"method": "r²SCAN+rVV10", "program": "dft", "energy_above_hull_meV_per_atom": 2, "magnetic_order": "antiferromagnetic"}, "notes_on_the_results": {"notes": ["Spin–orbit coupling, which is left out, takes much of r²SCAN+rVV10's gap, so the real masses may be far from these, and even several times lighter.", "Holes: 48.4 mₑ along b, 100 at 8° from the normal to the ab plane and 180 at 8° from a, with a harmonic mean of 84. Their density-of-states mass, with all bands and valleys, is 24.7 mₑ. At the edge's own wavevector, the next band of its spin lies 1.44 eV lower. Among the states within 0.1 eV of the edge, that vertical distance falls to about 1.06 eV.", "The gap of these bands, 0.22 eV, is well under HSE06's, 1.49, so a light band's mass is probably too light.", "The conduction band may be cerium's 4f, which r²SCAN misplaces.", "The magnetic cell is twice as large as the crystal's primitive cell. That folds the bands, so the next band can be the same one, brought from another wavevector."]}, "run_times": {"this_property": ["r²SCAN+rVV10 single point with band energies, 6 runs (16 atoms, 100 k-points, spin-polarised): from 45 s (bands at 40 k-points) to 4.2 min (bands at 256 k-points) on 16 vCPUs, summing to 17 min.", "BoltzTraP2, band interpolation and Boltzmann transport (16 atoms, 6 bands, 686 irreducible k-points): 22 s on 4 vCPUs (Intel Xeon).", "Together these used 4.6 vCPU-hours."]}}